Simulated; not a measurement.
{"formula": "Gd3S4", "space_group": "I-43d", "property": "relaxed structure and formation energy", "method": {"name": "r²SCAN", "program": "dft", "known_error": "On compounds other than oxides and halides in our tests, it missed measured formation enthalpies by 0.06 eV per atom and volumes by 1.6% on average. Its competing phases and elements may have used one too. Put on one zero, their energies agreed within 0.13 meV per atom in nine of ten, but about one magnetic run in fifty ended in another state."}, "notes": ["A learned potential took the relaxation's first steps, and DFT finished it. No distortion of lower symmetry was looked for, except any that an order of spins or orbitals brings, so the crystal may be unstable against one.", "The hull is built from a list of measured and predicted phases of these elements, in the same method. Most of those were relaxed by a learned potential and then loosely by DFT, which in a few left the potential's cell as it was.", "The states at the Fermi level are averaged over about 0.1 eV.", "A real form can lie above another if it is made at high pressure or temperature. DFT can also misrank two forms, as r²SCAN puts rutile above anatase, and hcp Co above bcc.", "r²SCAN can choose the wrong magnetic order in a metal."], "caution": "Some of these results are doubtful; see the notes after them.", "values": {"formation_energy_eV_per_atom": -2.283, "energy_above_hull_meV_per_atom": 55, "cohesive_energy_eV_per_atom": 5.69, "band_gap_eV": 0.0, "states_at_fermi_level_per_eV_per_atom": 0.84, "unenhanced_sommerfeld_coefficient_mJ_per_K2_per_mol_of_atoms": 1.97, "density_g_per_cm3": 6.72, "volume_Å3_per_atom": 21.18, "magnetic_order": "antiferromagnetic", "kind_of_order_is_decided_in_this_method": false, "net_moment_μB_per_formula_unit": 0.0, "dimensions_of_bonding": 3, "is_polar": false, "nearest_neighbours_Å": {"Gd–S": 2.81}, "neighbours": {"Gd": "8 S (4 at 2.81 and 4 at 3.02 Å)", "S": "6 Gd (3 at 2.81 and 3 at 3.02 Å)"}, "shortest_distances_of_other_pairs_Å": {"Gd–Gd": 3.93}, "lowest_mixture_of_other_formulas": [{"formula": "Gd8S11", "space_group": "Cmcm", "share_of_atoms": 0.905, "formation_energy_eV_per_atom": -2.345, "structure_is_by_analogy": true}, {"formula": "GdS", "space_group": "Fm-3m", "share_of_atoms": 0.095, "formation_energy_eV_per_atom": -2.271, "structure_is_from": "the Materials Project"}], "energy_above_that_mixture_meV_per_atom": 55}, "structure": {"cell": {"a": 8.402}, "sites": [["Gd", "12a", 0.375, 0, 0.25], ["S", "16c", 0.0717, 0.0717, 0.0717]], "relaxed_in": "r²SCAN", "before_relaxation": {"source": "a calculated one from the Materials Project", "space_group": "I-43d", "cell": {"a": 8.401}, "sites": [["Gd", "12a", 0.375, 0, 0.25], ["S", "16c", 0.0717, 0.0717, 0.0717]]}}, "notes_on_the_results": {"notes": ["Through its 8 S, Gd shares faces with 8 Gd, edges with 4 Gd, and corners with 8 Gd.", "The formation energy is relative to ferromagnetic hcp Gd and orthorhombic S₈.", "Another structure of this formula, one built by analogy with a form of Lu₃S₄, in space group I4/mmm, lies 13 meV per atom below the crystal. That structure has a formation energy of −2.296 eV per atom and 24.6 Å³ per atom, and is listed with 7 atoms in its primitive cell. On its own mesh of k-points, that structure's gap is zero in r²SCAN (a full calculation may find another magnetic order, and a gap that differs by about 1 eV).", "The relaxed crystal is itself among the listed phases, one from the Materials Project, and the Materials Project or the COD lists a sample in its space group.", "The magnetic order is undecided, since the lowest states are too close to rank with confidence."]}, "run_times": {"relaxation_and_ground_state": ["r²SCAN single point, 7 runs (14 atoms, spin-polarised): from 16 s (32 k-points) to 29 s (4×4×4 k-mesh, light settings) on 4 vCPUs (AMD EPYC), summing to 2.8 min.", "r²SCAN single point, 16 runs (spin-polarised): from 9 s (14 atoms, 6×6×6 k-mesh, light settings) to 6.9 min (28 atoms, 256 k-points) on 16 vCPUs, summing to 14 min.", "r²SCAN relaxation (14 atoms, 5×5×5 k-mesh, spin-polarised, 5 steps): 18 s on 16 vCPUs (AMD EPYC).", "r²SCAN single point with band energies (28 atoms, 256 k-points, bands at 214 k-points, spin-polarised): 8.9 min on 16 vCPUs (AMD EPYC).", "Together these used 6.4 vCPU-hours."]}}